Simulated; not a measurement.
{"formula": "Au8In2Al", "space_group": "C2/m", "property": "plasma frequency and Fermi velocity", "method": {"name": "r²SCAN", "program": "The DFT code and BoltzTraP2 26.3.1", "known_error": "In our tests on 28 metals, its plasma frequencies missed the measured ones by 13% in the median and were mostly too high, most of all in the magnets Fe and FeSn, at 1.7 and 2.6 times the measured."}, "notes": ["BoltzTraP2 interpolated the bands from 5888 irreducible k-points. The sums over the Fermi surface are at 300 K, without spin–orbit coupling. The plasma frequency is Drude's, unscreened. All electrons are taken to have one mean free path λ, which isn't calculated. Correlations that make electrons heavier are left out."], "caution": "The crystal's structure or ground state is in some doubt; see the notes after the results.", "values": {"plasma_frequency_eV": 6.29, "rms_fermi_velocity_1e5_m_per_s": 10.0, "resistivity_times_mean_free_path_1e-16_ohm_m2": 13.2, "lowest_plasma_frequency_eV": 5.7, "highest_plasma_frequency_eV": 7.07, "resistivity_times_mean_free_path_along_best_axis_1e-16_ohm_m2": 11.2, "resistivity_times_mean_free_path_along_worst_axis_1e-16_ohm_m2": 15.3}, "structure": {"cell": {"a": 16.811, "b": 4.289, "c": 5.889, "beta": 85.18}, "sites": [["Au", "4i", 0.0731, 0, 0.3646], ["Au", "4i", 0.1444, 0, 0.808], ["Au", "4i", 0.2459, 0, 0.1707], ["Au", "4i", 0.4672, 0, 0.243], ["In", "4i", 0.3251, 0, 0.5835], ["Al", "2a", 0, 0, 0]], "relaxed_in": "r²SCAN", "starting_structure": "a calculated one from the Alexandria database"}, "ground_state": {"method": "r²SCAN", "program": "dft", "energy_above_hull_meV_per_atom": 27, "magnetic_order": "none"}, "notes_on_the_results": {"notes": ["The plasma frequency is 7.07 eV along b, 6.03 at 21° from [10−1] and 5.70 at 30° from [101], with a root mean square of 6.29. On their own k-mesh, these sums have 0.29 states per eV and atom at the Fermi level.", "The resistivity times λ is 11.2 × 10⁻¹⁶ Ω m² along b, 13.7 at 22° from [10−1] and 15.3 at 30° from [101], with a harmonic mean of 13.2.", "The remaining notes are on the crystal's structure and ground state.", "The crystal's relaxation moved far from the starting structure.", "Another structure of this formula, one from Alexandria in space group Immm, lies 8 meV per atom below the crystal."]}, "run_times": {"this_property": ["r²SCAN single point with band energies, 17 runs (11 atoms, 216 k-points): from 10 s (bands at 691 k-points) to 53 s (bands at 841 k-points) on 16 vCPUs, summing to 11 min.", "BoltzTraP2, band interpolation and Boltzmann transport, 4 runs (11 atoms): from 14 s (5 bands, 104 irreducible k-points) to 27 s (6 bands, 2,074 irreducible k-points) on 4 vCPUs (Intel Xeon), summing to 72 s.", "BoltzTraP2, band interpolation and Boltzmann transport (11 atoms, 6 bands, 5,888 irreducible k-points): 86 s on 32 vCPUs (AMD EPYC).", "Together these used 3.7 vCPU-hours."]}}